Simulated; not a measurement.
{"formula": "La3ScAl2O9", "space_group": "P-3m1", "property": "large polarons", "method": {"name": "r²SCAN, by Fröhlich's model and Feynman's solution of it, from the band masses, the Born charges and the vibrations at Γ", "program": "dft", "known_error": "In our tests on six simple semiconductors and halides, the electrons' coupling lay within 20% of the value that follows from measurements in five (listed by Devreese, arXiv:cond-mat/0004497) and was half of it in CuCl (whose measured phonon we took from memory), and holes, edges of d or f bands and compounds of Pb, Bi or Po weren't tested."}, "notes": ["The remaining notes are on the crystal's structure and ground state.", "The gap in r²SCAN is typically 20 to 30% too narrow, by our tests."], "values": {"electron_frohlich_coupling": null, "electron_polaron_binding_meV": null, "electron_polaron_mass_m_e": null, "hole_frohlich_coupling": null, "hole_polaron_binding_meV": null, "hole_polaron_mass_m_e": null, "mean_longitudinal_polar_phonon_meV": null}, "structure": {"cell": {"a": 5.464, "c": 6.724}, "sites": [["La", "1a", 0, 0, 0], ["La", "2d", "1/3", "2/3", 0.325], ["Sc", "1b", 0, 0, 0.5], ["Al", "2d", "1/3", "2/3", 0.8386], ["O", "3e", 0.5, 0, 0], ["O", "6i", 0.173, 0.827, 0.6782]], "relaxed_in": "r²SCAN", "starting_structure": "a calculated one from the Alexandria database"}, "ground_state": {"method": "r²SCAN", "program": "dft", "energy_above_hull_meV_per_atom": 51, "magnetic_order": "none"}, "notes_on_the_results": {"notes": ["A vibration at Γ is imaginary, at 117i cm⁻¹, so the crystal would distort. That vibration's kinetic energy is 100% O. The model can't be solved with that vibration. ε∞, which doesn't depend on the vibrations, is 4.70."]}, "run_times": {"this_property": ["r²SCAN DFPT Γ-point phonons, permittivity and Born charges with their ground state (15 atoms, 72 k-points, further k-points of its own for the field's response): 19 s on 16 vCPUs (AMD EPYC).", "r²SCAN single point with band energies, 4 runs (15 atoms, 72 k-points): from 6 s (bands at 3 k-points) to 22 s (bands at 56 k-points) on 4 vCPUs (Intel Xeon), summing to 57 s.", "Together these used 8.9 vCPU-minutes."]}}